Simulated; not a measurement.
{"material": "amorphous Si₅₀Ca₄₀P₁₀ oxide", "nominal_atomic_percent": {"Ca": 15.09, "O": 62.26, "P": 3.77, "Si": 18.87}, "how_its_cells_were_made": "The learned potential PET-MAD-S 1.6 cooled 6 melts of about 101 atoms (starting temperature 3600 to 4500 K) at 78 to 98 K/ps, with its pressure corrected to DFT's, to 45% of their starting temperature, and then to 300 K in a few ps. VASP, in r²SCAN+rVV10 without spin, then relaxed each glass's atoms and volume at 0 K. Springs kept the hot anions from pairing. So fast a quench leaves more disorder than a real glass has, and the composition may really crystallise or unmix.", "cell": "Number 5 of 6. One cell's values scatter about the glass's.", "atoms_in_the_cell": {"Ca": 15, "O": 63, "P": 4, "Si": 19}, "structure": {"method": "A learned potential's quench, last relaxed in r²SCAN+rVV10 by our DFT code.", "cubic_cell_side_angstrom": 11.096, "positions_angstrom": {"Ca": [[1.69, 1.64, 5.06], [4.11, 7.78, 4.82], [8.22, 2.57, 10.32], [0.82, 6.76, 0.17], [6.68, 6.16, 10.6], [8.09, 0.73, 2.03], [5.03, 2.84, 4.65], [3.83, 10.81, 7.0], [4.1, 9.01, 0.03], [11.0, 6.04, 8.03], [3.4, 5.87, 8.63], [1.72, 10.12, 2.6], [4.8, 2.68, 1.46], [6.43, 6.47, 2.79], [7.27, 9.48, 5.17]], "O": [[1.2, 2.67, 10.96], [0.78, 4.91, 9.89], [2.07, 5.11, 4.39], [1.99, 8.64, 4.36], [1.77, 0.79, 7.27], [0.89, 0.2, 0.52], [9.21, 3.84, 7.24], [9.8, 1.8, 0.66], [10.9, 1.06, 9.46], [7.71, 5.27, 1.37], [6.82, 5.03, 6.79], [8.09, 8.38, 2.2], [0.32, 0.57, 3.72], [1.87, 9.08, 6.91], [10.39, 1.49, 7.01], [6.34, 4.06, 3.27], [10.14, 9.47, 11.08], [7.08, 2.67, 1.18], [10.15, 7.25, 9.63], [9.32, 7.82, 4.18], [4.1, 6.63, 2.7], [8.74, 10.89, 4.11], [6.85, 10.36, 0.97], [0.83, 9.76, 9.28], [3.16, 3.05, 3.05], [7.94, 8.18, 10.71], [4.96, 8.83, 6.71], [3.4, 9.57, 8.98], [5.15, 7.19, 9.03], [7.13, 7.67, 7.44], [8.94, 3.41, 2.91], [10.85, 9.78, 5.41], [3.06, 3.82, 9.71], [1.02, 2.96, 8.45], [3.3, 6.82, 0.22], [7.0, 2.61, 7.95], [6.63, 7.07, 4.97], [8.06, 2.06, 5.72], [7.69, 0.61, 9.73], [4.78, 4.95, 0.95], [0.55, 3.67, 2.81], [7.53, 11.05, 7.17], [8.9, 9.5, 8.72], [3.12, 3.37, 5.83], [3.43, 0.25, 4.37], [10.49, 7.04, 1.82], [5.88, 7.84, 0.97], [5.46, 1.09, 3.11], [0.21, 7.26, 5.86], [8.95, 6.39, 6.28], [10.21, 5.39, 4.2], [6.22, 9.63, 8.91], [5.49, 1.27, 6.23], [10.5, 9.54, 2.75], [1.67, 8.92, 0.58], [1.78, 7.33, 8.86], [10.48, 3.0, 5.0], [2.32, 5.19, 1.71], [5.36, 9.77, 3.97], [3.9, 10.52, 2.03], [7.76, 4.65, 9.31], [1.64, 5.09, 6.91], [3.84, 5.8, 6.06]], "P": [[2.68, 4.83, 5.84], [3.72, 5.95, 1.39], [4.57, 10.95, 3.36], [1.57, 3.63, 9.76]], "Si": [[2.07, 4.21, 3.0], [7.15, 8.83, 0.93], [9.34, 8.56, 9.97], [10.27, 3.89, 3.64], [0.98, 8.73, 5.59], [0.06, 1.47, 11.02], [9.52, 2.59, 6.23], [7.3, 6.53, 6.31], [0.63, 9.84, 10.88], [9.67, 8.13, 2.57], [5.72, 8.32, 8.05], [6.96, 1.44, 6.78], [0.55, 1.42, 8.05], [2.01, 8.89, 8.55], [7.52, 3.9, 2.16], [7.61, 10.5, 8.75], [9.99, 6.7, 5.08], [10.31, 10.57, 4.06], [7.67, 4.11, 7.83]]}}, "density": {"method": "The volume that VASP's r²SCAN+rVV10 gave after the learned potential's quench.", "known_error": "It was 4% from the measured density (root mean square) in 45 oxide glasses and dense films.", "g_per_cm3": 2.76}, "thermal_conductivity": {"method": "Calculated by the harmonic theory of Allen and Feldman, in r²SCAN+rVV10 without spin, by our plane-wave PAW DFT code. That relaxed the cell's atoms again at its volume, to 0.003 eV/Å, and found its force constants by perturbation theory, at 500 eV and Γ. They were interpolated to 4×4×4 wavevectors, with the long-ranged forces of the Born charges. A mode's diffusivity sums its couplings to the others by the heat flux, and we gave that sum's delta function a Gaussian's standard deviation of 1.3 meV, which is four spacings of the lower half of the modes. The modes have Bose–Einstein statistics, and the structure is frozen at every temperature. Anharmonicity, the long free paths of sound waves, any electrons' heat and a film's interfaces are left out.", "known_error": "It usually reads low, and it failed its check on films. For about 55 bulk oxide glasses at room temperature, it gave a median 0.8 of the measured value, and 0.65 to 1.1 for eight in ten. About a quarter of those were measured as diffusivities, which we multiplied by our own heat capacities. For 19 oxide and nitride films the median was 0.8 too, but that range was 0.5 to 1.6, and it predicted the changes between one laboratory's films no better than assuming none. In–Zn and In–Ga–Zn oxides read 0.45 to 0.75, and no oxide of Hf or Zr could be checked. Other temperatures are nearly unchecked, and the cold values can be much lower still, as Si₃N₄'s was at 100 K.", "at_300_k_w_per_m_k": 0.766, "along_x_y_and_z_at_300_k_w_per_m_k": [0.732, 0.812, 0.753], "by_temperature_w_per_m_k": {"100 K": 0.437, "150 K": 0.575, "200 K": 0.662, "250 K": 0.722, "300 K": 0.766, "400 K": 0.826, "500 K": 0.864, "600 K": 0.889}}, "dielectric_response": {"method": "Perturbation theory in r²SCAN+rVV10 by our DFT code, on a shifted 2×2×2 mesh, with the ions' part from the harmonic modes at Γ. One soft mode can dominate that part in a cell.", "known_error": "These weren't themselves checked against measurements. In 356 oxide cells both constants were a median 2% above those of a method in VASP, whose static constant erred by about 25% against measured oxides. That one was 1.6 to 1.8 times too high for five of nine films with much La or Zr, and only 0.4 to 0.6 of the four highest measured constants, those of Nb₂O₅, SrTa₂O₆, LaLuO₃ and a bismuth borate.", "electronic_dielectric_constant": 2.58, "static_dielectric_constant": 9.76, "mean_born_charges_e": {"Ca": 2.38, "O": -1.71, "P": 3.35, "Si": 3.1}}, "run_times": ["r²SCAN+rVV10 relaxation, perturbation theory with a field and Allen–Feldman sums in our DFT code (101 atoms): 485 s on 16 vCPUs (AMD EPYC)."]}